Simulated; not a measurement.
{"formula": "Cs2RbScBi2", "space_group": "Ibam", "property": "electric field gradients and quadrupole couplings", "method": {"name": "r²SCAN+rVV10", "program": "dft", "known_error": "In our tests on 74 crystals, 83 quadrupole couplings of various elements lay typically 10% from the measured ones, and within 25% four times in five, though small ones can be far off."}, "notes": ["The gradients are for atoms at rest. Vzz is the tensor's principal value of largest size. A coupling is the size of eQVzz/h, for the isotope's tabulated quadrupole moment Q (Stone, IAEA, INDC(NDS)-0833, 2021, and for Bi arXiv:2503.19488). The gradients are calculated with harder PAW data than usual, which can change the gradients at elements other than Bi by about a tenth.", "Spin–orbit coupling is left out, which can move the gradients at and beside Bi. In our tests it moved some heavy elements' by next to nothing, and Bi's in Bi₂Se₃ by over half.", "The remaining notes are on the crystal's structure and ground state.", "Without spin–orbit coupling, the gap in r²SCAN+rVV10 of a compound of Pb, Bi or Po can be far wider than the real one, as it is in PbTe and Bi₂Te₃.", "With spin–orbit coupling a gap in r²SCAN+rVV10 is usually too narrow, so it needn't be nearer the real one than the gap without."], "structure": {"cell": {"a": 8.495, "b": 17.155, "c": 7.58}, "sites": [["Cs", "8j", 0.2497, 0.3213, 0], ["Rb", "4a", 0, 0, 0.25], ["Sc", "4b", 0.5, 0, 0.25], ["Bi", "8j", 0.1863, 0.5951, 0]], "relaxed_in": "r²SCAN+rVV10", "starting_structure": "a calculated one from the Alexandria database"}, "values": {"sites": {"Cs": {"Vzz_1e21_V_per_m2": 7.2, "asymmetry": 0.77, "isotope": "133Cs", "quadrupole_coupling_size_MHz": 0.597, "highest_NQR_line_MHz": 0.12}, "Rb": {"Vzz_1e21_V_per_m2": -7.96, "asymmetry": 0.0, "isotope": "87Rb", "quadrupole_coupling_size_MHz": 25.7, "highest_NQR_line_MHz": 12.8}, "Sc": {"Vzz_1e21_V_per_m2": -1.79, "asymmetry": 0.07, "isotope": "45Sc", "quadrupole_coupling_size_MHz": 9.55, "highest_NQR_line_MHz": 2.04}, "Bi": {"Vzz_1e21_V_per_m2": 12.6, "asymmetry": 0.49, "Vzz_axis": "at 83° to its shortest bond (to Sc)", "isotope": "209Bi", "quadrupole_coupling_size_MHz": 129, "highest_NQR_line_MHz": 21.0}}}, "ground_state": {"method": "r²SCAN+rVV10", "program": "dft", "energy_above_hull_meV_per_atom": 0, "magnetic_order": "none"}, "notes_on_the_results": {"notes": ["By Löwdin's projections, Bi's p orbital along the axis of Vzz holds 1.40 electrons, and the two across it 1.40 each on average. These counts move charge from anions to cations, so they compare only between sites with like neighbours, and to about 0.03 electron. In our tests an imbalance of under 0.2 electron followed the gradient poorly."]}, "run_times": {"this_property": ["r²SCAN+rVV10 single point with electric field gradients (12 atoms, 75 k-points, 800 eV cutoff): 1.7 min on 4 vCPUs (AMD EPYC).", "r²SCAN+rVV10 single point (12 atoms, 75 k-points): 43 s on 4 vCPUs (AMD EPYC).", "Together these used 9.8 vCPU-minutes."]}}